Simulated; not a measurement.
{"formula": "Zr4FeRu3", "space_group": "P4/mmm", "property": "Mössbauer parameters", "of": {"nucleus": "99Ru"}, "method": {"name": "r²SCAN", "program": "dft", "known_error": "In our tests its isomer shifts missed 11 measured ones by 0.06 mm/s on average, of a range of 1.9."}, "notes": ["The parameters are for atoms at rest. Velocities are for the γ ray of 89.4 keV. The coupling is eQVzz, for the excited level's tabulated quadrupole moment Q of +231 mb (Stone, IAEA, INDC(NDS)-0833, 2021). A site's number counts its element's sites in the structure's order.", "The hyperfine field rests on the calculated magnetic order, leaves out its orbital and dipolar parts, which can be as large, and isn't given as a value. In our tests on two oxides, with parallel spins, it was 0.9 and 2.9 times the measured one.", "The isomer shift is against Ru metal, from the density at the nucleus by a straight line that is fitted to the measured shifts of 11 sites. Four of those are complex ions, which we calculated in salts of our own choice. We haven't compared this nucleus's calculated couplings with measured ones.", "The gradients are those of the magnetic state, whose order, uneven filling of the orbitals or slight distortion can give a site a gradient or an asymmetry that the structure's symmetry forbids.", "The remaining notes are on the crystal's structure and ground state.", "r²SCAN puts the magnetic metals Cr, Fe and Co too low in energy beside many of their compounds, so one that has been made can seem unstable, most of all where that element is among its competing phases.", "r²SCAN can give a metal moments that are too large, or that the real one lacks, and can choose the wrong order."], "caution": "Some of these results are doubtful; see the notes after them.", "values": {"sites": {"Ru1": {"isomer_shift_mm_per_s": -0.04, "quadrupole_coupling_mm_per_s": 0.04, "Vzz_1e21_V_per_m2": 0.53, "asymmetry": 0, "Vzz_axis": "along c", "contact_hyperfine_field_T": null}, "Ru2": {"isomer_shift_mm_per_s": -0.03, "quadrupole_coupling_mm_per_s": 0.03, "contact_hyperfine_field_T": null}}, "mean_isomer_shift_mm_per_s": -0.03}, "structure": {"cell": {"a": 3.245, "c": 12.959}, "sites": [["Zr", "2g", 0, 0, 0.1205], ["Zr", "2g", 0, 0, 0.3733], ["Fe", "1c", 0.5, 0.5, 0], ["Ru", "1d", 0.5, 0.5, 0.5], ["Ru", "2h", 0.5, 0.5, 0.2488]], "relaxed_in": "r²SCAN", "starting_structure": "a calculated one from the Alexandria database"}, "ground_state": {"method": "r²SCAN", "program": "dft", "energy_above_hull_meV_per_atom": 28, "magnetic_order": "antiferromagnetic", "kind_of_order_is_decided_in_this_method": false}, "notes_on_the_results": {"notes": ["At Ru1 the calculation gives a contact hyperfine field of zero.", "At Ru2, a coarser mesh of k-points changes the quadrupole coupling by 0.01 mm/s.", "So its gradient, in 10²¹ V/m², isn't given as a value: Vzz = +0.43 along c and η = 0.", "At Ru2 the calculation gives a contact hyperfine field of size 3.7 T.", "By Löwdin's projections, Ru1's d orbitals hold 7.43 electrons, and dxy + dx²−y² − (dxz + dyz)/2 − dz² is 0.00, with z along the axis of Vzz; Ru2's d orbitals hold 7.44 electrons, and dxy + dx²−y² − (dxz + dyz)/2 − dz² is 0.00, with z along the axis of Vzz. These counts move charge from anions to cations, so they compare only between sites with like neighbours, and to about 0.03 electron. A positive imbalance makes Vzz more positive, but uneven p orbitals, which aren't counted, often outweigh it.", "The remaining notes are on the crystal's structure and ground state.", "The magnetic order is undecided, since the lowest states are too close to rank with confidence."]}, "run_times": {"this_property": ["r²SCAN single point with electric field gradients, 2 runs (16 atoms, spin-polarised): 37 s (324 k-points) and 62 s (784 k-points) on 16 vCPUs (AMD EPYC).", "r²SCAN single point (16 atoms, 338 k-points, spin-polarised): 45 s on 16 vCPUs (AMD EPYC).", "Together these used 38 vCPU-minutes."]}}